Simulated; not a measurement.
{"formula": "Mg2Pd3Zn3", "space_group": "Pmmm", "property": "plasma frequency and Fermi velocity", "method": {"name": "r²SCAN", "program": "The DFT code and BoltzTraP2 26.3.1", "known_error": "In our tests on 28 metals, its plasma frequencies missed the measured ones by 13% in the median and were mostly too high, most of all in the magnets Fe and FeSn, at 1.7 and 2.6 times the measured."}, "notes": ["BoltzTraP2 interpolated the bands from 1932 irreducible k-points. The sums over the Fermi surface are at 300 K, without spin–orbit coupling. The plasma frequency is Drude's, unscreened. All electrons are taken to have one mean free path λ, which isn't calculated. Correlations that make electrons heavier are left out."], "values": {"plasma_frequency_eV": 7.15, "rms_fermi_velocity_1e5_m_per_s": 9.48, "resistivity_times_mean_free_path_1e-16_ohm_m2": 9.63, "lowest_plasma_frequency_eV": 6.53, "highest_plasma_frequency_eV": 7.75, "resistivity_times_mean_free_path_along_best_axis_1e-16_ohm_m2": 8.74, "resistivity_times_mean_free_path_along_worst_axis_1e-16_ohm_m2": 10.7}, "structure": {"cell": {"a": 4.123, "b": 4.184, "c": 6.903}, "sites": [["Mg", "2q", 0, 0, 0.243], ["Pd", "1b", 0.5, 0, 0], ["Pd", "1d", 0.5, 0, 0.5], ["Pd", "1e", 0, 0.5, 0], ["Zn", "1g", 0, 0.5, 0.5], ["Zn", "2t", 0.5, 0.5, 0.2444]], "relaxed_in": "r²SCAN", "starting_structure": "a calculated one from the Alexandria database"}, "ground_state": {"method": "r²SCAN", "program": "dft", "energy_above_hull_meV_per_atom": 55, "magnetic_order": "none"}, "notes_on_the_results": {"notes": ["The plasma frequency is 7.75 eV along c, 7.11 along a and 6.53 along b, with a root mean square of 7.15. On their own k-mesh, these sums have 0.32 states per eV and atom at the Fermi level.", "The resistivity times λ is 8.74 × 10⁻¹⁶ Ω m² along c, 9.67 along a and 10.7 along b, with a harmonic mean of 9.63."]}, "run_times": {"this_property": ["r²SCAN single point with band energies (8 atoms, 392 k-points, bands at 120 k-points): 18 s on 4 vCPUs (AMD EPYC).", "r²SCAN single point with band energies, 7 runs (8 atoms, 392 k-points): from 7 s (bands at 288 k-points) to 14 s (bands at 966 k-points) on 16 vCPUs (AMD EPYC), summing to 74 s.", "BoltzTraP2, band interpolation and Boltzmann transport, 4 runs (8 atoms, 6 bands): from 12 s (725 irreducible k-points) to 26 s (1,932 irreducible k-points) on 4 vCPUs (AMD EPYC), summing to 67 s.", "Together these used 25 vCPU-minutes."]}}